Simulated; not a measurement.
{"material": "amorphous B₂Sr₂O₅ on InAs", "family": "amorphous insulators on silicon, germanium and other cubic channels", "design": {"channel": "InAs", "host": "B", "guest": "Sr", "share": 0.5, "nitrogen": 0}, "what": "one cell of amorphous B₂Sr₂O₅", "formula": "Sr26B26O65", "method": "Quenched from the melt with the learned potential PET-MAD, which also gave the vibrations, and relaxed with its cell in r²SCAN (our DFT code). The gap with vibrations is from one snapshot, so its difference from the gap at rest is noisy. A gap is at Γ. It passes over one filled level for every 20 anions, and up to as many empty ones that are spread over fewer than ten atoms. The optical permittivity is from r²SCAN in VASP.", "check_against_measurements": {"summary": "This method failed its check, against internal photoemission from one group on 12 channels and photoemission from seven groups on silicon. Between channels, a change in the insulator's conduction edge over the channel's valence edge was 0.68 eV off (root mean square), where 0.5 was allowed and predicting no change gives 0.70. A change of insulator was 0.69 eV off for electrons, against 0.64, and 0.87 for holes, against 0.92. Without silica, both were about twice as far off as predicting no change. Against internal photoemission, the conduction edges of insulators other than silica lay 0.5 eV too low on silicon, on average, and 0.5 eV too high on germanium. Barriers for holes were 0.7 eV too high on average, and Al₂O₃'s and HfO₂'s on silicon 0.9 to 2.3 eV too high. Nine of the alloy channels weren't compared, SiGe among them. The channel's gap, which the barrier for electrons subtracts, is unchecked, as are the density, the permittivity and the bonds.", "properties": {}}, "caveats": ["By our own rule, a cell is partly crystallised if its cations' strongest Bragg peak is over half a perfect crystal's. Glassy ones have 0.15 to 0.4 of it, and some lie between.", "The hybrid's gaps of these glasses can miss those of real films by about 2 eV either way. Silica's is 9.9 eV against a measured 8.9 (Afanas'ev and Stesmans, 2000)."], "quench_ps": 14.1, "partly_crystallised": false, "density_g_cm3": 3.429, "optical_permittivity_zz": 2.576, "gap_ev": {"r2scan": 4.075, "hse06": 5.173, "dielectric_dependent_pbe0": 7.229, "dielectric_dependent_pbe0_with_vibrations": 6.889}, "cations": {"B": {"anions_around": 3.0, "median_bond_angstrom": 1.375}, "Sr": {"anions_around": 6.769, "median_bond_angstrom": 2.56}}, "largest_force_left_ev_angstrom": 0.059, "structure_from_learned_potential": {"lattice_angstrom": [[12.149, 0.0, 0.0], [0.0, 12.149, 0.0], [0.0, 0.0, 12.149]], "sites_fractional": [["O", 0.6697, 0.3856, 0.632], ["B", 0.5069, 0.706, 0.7221], ["Sr", 0.4493, 0.9927, 0.9629], ["O", 0.6204, 0.0678, 0.6601], ["B", 0.9814, 0.3763, 0.2797], ["O", 0.5926, 0.9113, 0.0905], ["Sr", 0.1742, 0.7522, 0.4886], ["Sr", 0.9097, 0.2139, 0.5156], ["Sr", 0.0819, 0.1739, 0.2586], ["Sr", 0.7266, 0.383, 0.9597], ["O", 0.5374, 0.7065, 0.6123], ["B", 0.6428, 0.5676, 0.137], ["O", 0.3856, 0.9679, 0.4176], ["Sr", 0.993, 0.3645, 0.7936], ["O", 0.2202, 0.681, 0.6861], ["O", 0.6091, 0.1794, 0.2806], ["B", 0.9214, 0.1838, 0.0284], ["B", 0.52, 0.8263, 0.1131], ["O", 0.0527, 0.6605, 0.2121], ["Sr", 0.0054, 0.5041, 0.518], ["O", 0.1704, 0.0564, 0.7401], ["O", 0.8869, 0.4948, 0.9004], ["O", 0.8682, 0.3817, 0.6255], ["O", 0.7175, 0.9571, 0.318], ["O", 0.1939, 0.2423, 0.8014], ["Sr", 0.5441, 0.256, 0.7174], ["O", 0.7889, 0.9218, 0.9538], ["O", 0.3261, 0.9409, 0.6995], ["Sr", 0.3252, 0.5086, 0.6484], ["O", 0.5599, 0.1453, 0.885], ["O", 0.9802, 0.8568, 0.9533], ["Sr", 0.1984, 0.5114, 0.2229], ["O", 0.9331, 0.0152, 0.8598], ["O", 0.0949, 0.5289, 0.6993], ["O", 0.4043, 0.5274, 0.4562], ["O", 0.3104, 0.6551, 0.3366], ["Sr", 0.1001, 0.0432, 0.9694], ["B", 0.1399, 0.1673, 0.7315], ["Sr", 0.3199, 0.7628, 0.8442], ["O", 0.6976, 0.9618, 0.5138], ["Sr", 0.4941, 0.9113, 0.6044], ["Sr", 0.9897, 0.9742, 0.6749], ["B", 0.9855, 0.7448, 0.9357], ["B", 0.083, 0.9785, 0.4396], ["O", 0.8681, 0.8194, 0.6771], ["B", 0.2851, 0.3177, 0.7825], ["B", 0.7169, 0.0122, 0.4115], ["Sr", 0.1871, 0.3253, 0.0194], ["O", 0.4958, 0.7995, 0.2206], ["O", 0.2081, 0.5452, 0.4637], ["O", 0.8648, 0.6711, 0.2641], ["O", 0.9518, 0.1085, 0.1121], ["B", 0.5281, 0.2117, 0.9733], ["O", 0.4602, 0.7833, 0.0263], ["O", 0.3523, 0.3049, 0.6952], ["B", 0.29, 0.9992, 0.3751], ["B", 0.7651, 0.6367, 0.3109], ["O", 0.3264, 0.4059, 0.128], ["O", 0.0881, 0.7001, 0.9448], ["O", 0.7087, 0.3691, 0.1614], ["O", 0.5206, 0.8038, 0.7821], ["B", 0.6984, 0.1989, 0.3391], ["B", 0.769, 0.3554, 0.6766], ["O", 0.2806, 0.0824, 0.2921], ["B", 0.1524, 0.6143, 0.993], ["B", 0.2606, 0.987, 0.7735], ["O", 0.8784, 0.4209, 0.2456], ["O", 0.0041, 0.6799, 0.4037], ["O", 0.4927, 0.1606, 0.0681], ["O", 0.2897, 0.4015, 0.8552], ["Sr", 0.416, 0.507, 0.9772], ["O", 0.8159, 0.0689, 0.6316], ["Sr", 0.8481, 0.8051, 0.4707], ["O", 0.0343, 0.7222, 0.711], ["B", 0.9812, 0.6719, 0.2959], ["B", 0.7126, 0.0383, 0.606], ["O", 0.5334, 0.3253, 0.9622], ["Sr", 0.7007, 0.5817, 0.6162], ["Sr", 0.5226, 0.6424, 0.3439], ["O", 0.1096, 0.5175, 0.0224], ["O", 0.2646, 0.962, 0.8837], ["B", 0.2771, 0.0603, 0.175], ["O", 0.6901, 0.5854, 0.2437], ["B", 0.8939, 0.9298, 0.9198], ["B", 0.3091, 0.5724, 0.4198], ["O", 0.0589, 0.3675, 0.1995], ["B", 0.8414, 0.5909, 0.8684], ["O", 0.0306, 0.8962, 0.4936], ["B", 0.7801, 0.3591, 0.2419], ["O", 0.7307, 0.6548, 0.4147], ["O", 0.8898, 0.6417, 0.6022], ["O", 0.8875, 0.6907, 0.9196], ["O", 0.9993, 0.3413, 0.3835], ["Sr", 0.5031, 0.3325, 0.1787], ["O", 0.2598, 0.6451, 0.0114], ["O", 0.0504, 0.1944, 0.6745], ["Sr", 0.3037, 0.7702, 0.1654], ["O", 0.7363, 0.1254, 0.4207], ["O", 0.4555, 0.6177, 0.7733], ["O", 0.8103, 0.1957, 0.0068], ["O", 0.3314, 0.9699, 0.1396], ["Sr", 0.9203, 0.5538, 0.0938], ["O", 0.772, 0.2854, 0.3305], ["O", 0.7705, 0.2967, 0.7747], ["B", 0.1163, 0.6384, 0.703], ["O", 0.1912, 0.9454, 0.4014], ["O", 0.7502, 0.6061, 0.8091], ["B", 0.9253, 0.7242, 0.668], ["O", 0.2154, 0.1295, 0.1138], ["Sr", 0.7562, 0.0345, 0.1246], ["O", 0.5351, 0.5389, 0.1439], ["Sr", 0.7561, 0.1055, 0.83], ["O", 0.042, 0.0794, 0.4249], ["Sr", 0.5074, 0.0067, 0.2581], ["Sr", 0.6686, 0.7556, 0.9246], ["O", 0.703, 0.5863, 0.0455], ["O", 0.0031, 0.2344, 0.968]]}, "structure_after_r2scan": {"lattice_angstrom": [[11.746, -0.014, -0.015], [-0.014, 12.325, 0.032], [-0.015, 0.032, 12.041]], "sites_fractional": [["O", 0.6555, 0.3854, 0.6456], ["B", 0.5073, 0.7246, 0.7043], ["Sr", 0.4494, 0.9854, 0.9591], ["O", 0.6117, 0.0722, 0.6627], ["B", 0.991, 0.387, 0.3009], ["O", 0.5959, 0.9051, 0.0906], ["Sr", 0.1769, 0.7621, 0.511], ["Sr", 0.9226, 0.2202, 0.5211], ["Sr", 0.0869, 0.182, 0.2584], ["Sr", 0.7305, 0.358, 0.9762], ["O", 0.5383, 0.7337, 0.593], ["B", 0.6272, 0.5724, 0.1263], ["O", 0.3889, 0.9708, 0.4123], ["Sr", 0.9838, 0.3612, 0.7986], ["O", 0.2159, 0.6589, 0.7052], ["O", 0.6013, 0.1924, 0.3196], ["B", 0.9213, 0.168, 0.0363], ["B", 0.5132, 0.8275, 0.115], ["O", 0.0757, 0.6705, 0.2068], ["Sr", 0.9905, 0.5124, 0.5144], ["O", 0.1798, 0.0587, 0.7122], ["O", 0.8744, 0.4867, 0.9154], ["O", 0.8598, 0.3798, 0.6293], ["O", 0.7276, 0.9554, 0.3152], ["O", 0.2, 0.226, 0.8162], ["Sr", 0.537, 0.2501, 0.7254], ["O", 0.7926, 0.9027, 0.9345], ["O", 0.2797, 0.8998, 0.6613], ["Sr", 0.3233, 0.4989, 0.6533], ["O", 0.5541, 0.1459, 0.8995], ["O", 0.9927, 0.8479, 0.9421], ["Sr", 0.2067, 0.5109, 0.2351], ["O", 0.9422, 0.0073, 0.8533], ["O", 0.0759, 0.5175, 0.7052], ["O", 0.4064, 0.5351, 0.4672], ["O", 0.3036, 0.6629, 0.3525], ["Sr", 0.1161, 0.041, 0.9641], ["B", 0.1448, 0.1646, 0.7322], ["Sr", 0.3168, 0.7524, 0.8496], ["O", 0.6892, 0.9859, 0.5041], ["Sr", 0.4804, 0.925, 0.5935], ["Sr", 0.9872, 0.9788, 0.6607], ["B", 0.9973, 0.7363, 0.9395], ["B", 0.0849, 0.9788, 0.429], ["O", 0.8656, 0.823, 0.6644], ["B", 0.2862, 0.3064, 0.7875], ["B", 0.7307, 0.0211, 0.4018], ["Sr", 0.185, 0.326, 0.0221], ["O", 0.4797, 0.8113, 0.2228], ["O", 0.2035, 0.5484, 0.4792], ["O", 0.8829, 0.7118, 0.2406], ["O", 0.9675, 0.0926, 0.1128], ["B", 0.5261, 0.2016, 0.9968], ["O", 0.456, 0.7826, 0.0258], ["O", 0.342, 0.296, 0.6907], ["B", 0.2921, 0.9956, 0.362], ["B", 0.7717, 0.6708, 0.2603], ["O", 0.3271, 0.397, 0.1427], ["O", 0.1061, 0.6957, 0.9422], ["O", 0.7449, 0.39, 0.1766], ["O", 0.5086, 0.8169, 0.772], ["B", 0.706, 0.2108, 0.3538], ["B", 0.7601, 0.3522, 0.6839], ["O", 0.2887, 0.0766, 0.2772], ["B", 0.1605, 0.6066, 0.9987], ["B", 0.2507, 0.9688, 0.7423], ["O", 0.8882, 0.4504, 0.3044], ["O", 0.0085, 0.6861, 0.3967], ["O", 0.4946, 0.1441, 0.0898], ["O", 0.3008, 0.3896, 0.859], ["Sr", 0.4253, 0.4948, 0.995], ["O", 0.8124, 0.0812, 0.6294], ["Sr", 0.839, 0.8028, 0.4544], ["O", 0.0261, 0.71, 0.6933], ["B", 0.9965, 0.6899, 0.286], ["B", 0.706, 0.0511, 0.6021], ["O", 0.5324, 0.3136, 0.9962], ["Sr", 0.6767, 0.5774, 0.6338], ["Sr", 0.5175, 0.6653, 0.3583], ["O", 0.1087, 0.5129, 0.0214], ["O", 0.2745, 0.9555, 0.8526], ["B", 0.2711, 0.0621, 0.1599], ["O", 0.7232, 0.6383, 0.1601], ["B", 0.9022, 0.9169, 0.9052], ["B", 0.306, 0.5796, 0.4339], ["O", 0.0445, 0.3792, 0.2018], ["B", 0.8447, 0.5867, 0.8795], ["O", 0.0242, 0.8999, 0.4802], ["B", 0.7922, 0.3838, 0.2755], ["O", 0.7236, 0.6675, 0.3598], ["O", 0.863, 0.6467, 0.5885], ["O", 0.8992, 0.6767, 0.9407], ["O", 0.0292, 0.3397, 0.3945], ["Sr", 0.5078, 0.3348, 0.2043], ["O", 0.27, 0.6313, 0.0276], ["O", 0.0505, 0.1998, 0.6831], ["Sr", 0.2798, 0.7735, 0.1746], ["O", 0.775, 0.1269, 0.3967], ["O", 0.4767, 0.6259, 0.7513], ["O", 0.8044, 0.1663, 0.0211], ["O", 0.2974, 0.9657, 0.1133], ["Sr", 0.9238, 0.5405, 0.1086], ["O", 0.7657, 0.3091, 0.3589], ["O", 0.7649, 0.2903, 0.7813], ["B", 0.1058, 0.6234, 0.7066], ["O", 0.1904, 0.9395, 0.382], ["O", 0.763, 0.6153, 0.809], ["B", 0.9114, 0.7233, 0.6551], ["O", 0.2198, 0.1447, 0.1062], ["Sr", 0.7869, 0.9861, 0.1216], ["O", 0.5442, 0.541, 0.1969], ["Sr", 0.7544, 0.0962, 0.8338], ["O", 0.0559, 0.0838, 0.4261], ["Sr", 0.5154, 0.0179, 0.2528], ["Sr", 0.6542, 0.7437, 0.9239], ["O", 0.6273, 0.5533, 0.015], ["O", 0.9936, 0.2327, 0.9754]]}, "run_times": ["r²SCAN and HSE06 on the channel's crystal in our DFT code (8 atoms): 52 s on 16 vCPUs (AMD EPYC).", "melt, quench and vibrations of the glass with PET-MAD, 6 runs (117 atoms): 2,378 to 2,568 s each on 4 vCPUs (AMD EPYC).", "r²SCAN relaxation of the glass in our DFT code, 6 runs (117 atoms): 240 to 799 s each on 16 vCPUs (AMD EPYC, Intel Xeon).", "levels of the glass in our DFT code, once with HSE06 and twice with dielectric-dependent PBE0, 6 runs (117 atoms): 255 to 711 s each on 16 vCPUs (AMD EPYC, Intel Xeon).", "melt and quench of the insulator on the channel with PET-MAD, 10 runs (271 atoms): 729 to 1,954 s each on 16 vCPUs (AMD EPYC, Intel Xeon).", "r²SCAN relaxation of the stack in our DFT code, 10 runs (271 atoms): 313 to 844 s each on 16 vCPUs (AMD EPYC, Intel Xeon)."]}